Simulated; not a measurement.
{"series": "A free film of Hf0.5Zr0.5O2 with faces that come from the fluorite cube's {110}, 8 layers of cations thick, at its crystal's own lattice, with 1 × (NH3 taken up) on each face of the cell", "what_changes": "the phase and its face", "about": "These values are gathered from the members' own records, and the series may have further members that aren't given here. A pair of members is compared in the methods that have both. The methods disagree on it if two put it in opposite orders, each by more than any stated margin, and it's otherwise too close to tell if one is within that margin. Signs are counted likewise. A percentage is null where the mean size is within the margin. Agreement between methods doesn't show that they're right.", "quantities": [{"quantity": "the mean surface energy of its two faces, against free NH3 at 0 K, in J/m²", "methods_and_checks": ["Single points, in VASP unless another code is named, on r²SCAN+rVV10 structures that the learned potential PET-MAD searched, at 0 K with static nuclei. One-shot HSE06 is HSE06's energy and levels on r²SCAN+rVV10's orbitals, without self-consistency. r²SCAN+rVV10's adsorption energies of water, with no vibrations, against 10 heats measured on oxides' powders: 39% off on average (our mark is 25%), and 10 are too large in size; the changes between them are 59% off (mark 50%), and 26 of 33 go the right way. This missed our marks. r²SCAN+rVV10's adsorption energies of water and ammonia, with no vibrations, against 6 from thermal desorption off single faces of TiO2 and MgO: 24% off on average (our mark is 25%), and 5 are too large in size; the changes between them are 40% off (mark 50%), and 6 of 6 go the right way. This met our marks. r²SCAN+rVV10's surface energies with water, against 7 measured on powders: 62% off on average (our mark is 25%), and 0 are too large in size; the changes between them are 92% off (mark 50%), and 13 of 17 go the right way. This missed our marks. A search with twice the effort, from another seed, found a lower form, by over 0.02 J/m², in 3 of 34 films with an ending or moved ions that keep their phase. The largest gain was 0.09 J/m², or 8% of their mean surface energy. The records give the forms so found, but a film with no such start may have missed as much."], "members": [{"member": "monoclinic (P2₁/c), (-101)", "r²SCAN+rVV10": 1.116, "r²SCAN": 0.973, "PBEsol": 0.868, "LDA": 0.9, "one-shot HSE06": 0.93, "HSE06": 0.923}, {"member": "monoclinic (P2₁/c), (011)", "r²SCAN+rVV10": 1.122, "r²SCAN": 0.957, "PBEsol": 0.88, "LDA": 0.947, "one-shot HSE06": 0.857}, {"member": "monoclinic (P2₁/c), (110)", "note": "The first empty level of the film lies so near the vacuum's that it may be a state of the vacuum.", "r²SCAN+rVV10": 1.139, "r²SCAN": 0.977, "PBEsol": 0.84, "LDA": 0.878, "one-shot HSE06": 0.903}, {"member": "polar orthorhombic (Pca2₁), (011)", "note": "A film that we count as having left this phase is 0.28 J/m² lower in r²SCAN+rVV10. Its faces have over 11 μC/cm² of uncancelled charge. Any faces with which it leaves its phase are passed over, so its faces needn't be those that it has at other thicknesses. The bare film that its change counts from is only metastable, 0.35 J/m² over one that has left the phase, in r²SCAN+rVV10."}, {"member": "polar orthorhombic (Pca2₁), (101)", "note": "A film that we count as having left this phase is 0.09 J/m² lower in r²SCAN+rVV10. Its faces have over 11 μC/cm² of uncancelled charge. The bare film that its change counts from is only metastable, 0.21 J/m² over one that has left the phase, in r²SCAN+rVV10."}, {"member": "polar orthorhombic (Pca2₁), (110)", "r²SCAN+rVV10": 1.252, "r²SCAN": 1.075, "PBEsol": 0.98, "LDA": 1.046, "one-shot HSE06": 0.97}, {"member": "tetragonal (P4₂/nmc), (100)", "note": "A film that we count as having left this phase is 0.09 J/m² lower in r²SCAN+rVV10. The bare film that its change counts from is only metastable, 0.30 J/m² over one that has left the phase, in r²SCAN+rVV10.", "r²SCAN+rVV10": 1.174, "r²SCAN": 0.99, "PBEsol": 0.895, "LDA": 0.964, "one-shot HSE06": 0.905}, {"member": "tetragonal (P4₂/nmc), (112)", "note": "A film that we count as having left this phase is 0.13 J/m² lower in r²SCAN+rVV10. Any faces with which it leaves its phase are passed over, so its faces needn't be those that it has at other thicknesses.", "r²SCAN+rVV10": 1.213, "r²SCAN": 1.003, "PBEsol": 0.931, "LDA": 1.069, "one-shot HSE06": 0.881}], "agreement": {"margin": 0.02, "all methods": {"on_each_member's_sign": {"agree": 6, "disagree": 0}, "on_each_pair's_order": {"agree": 5, "disagree": 8, "too_close_to_tell": 2}}, "r²SCAN against r²SCAN+rVV10": {"on_each_member's_sign": {"agree": 6, "disagree": 0}, "on_each_pair's_order": {"agree": 9, "disagree": 0, "too_close_to_tell": 6}, "mean_difference": -0.174, "mean_absolute_difference_as_percent_of_the_mean_size": 14.8, "mean_absolute_difference_in_changes_between_members_as_percent_of_their_mean_size": 41.8}, "PBEsol against r²SCAN+rVV10": {"on_each_member's_sign": {"agree": 6, "disagree": 0}, "on_each_pair's_order": {"agree": 11, "disagree": 1, "too_close_to_tell": 3}, "mean_difference": -0.27, "mean_absolute_difference_as_percent_of_the_mean_size": 23.1, "mean_absolute_difference_in_changes_between_members_as_percent_of_their_mean_size": 39.9}, "LDA against r²SCAN+rVV10": {"on_each_member's_sign": {"agree": 6, "disagree": 0}, "on_each_pair's_order": {"agree": 10, "disagree": 2, "too_close_to_tell": 3}, "mean_difference": -0.202, "mean_absolute_difference_as_percent_of_the_mean_size": 17.3, "mean_absolute_difference_in_changes_between_members_as_percent_of_their_mean_size": 72.1}, "one-shot HSE06 against r²SCAN+rVV10": {"on_each_member's_sign": {"agree": 6, "disagree": 0}, "on_each_pair's_order": {"agree": 7, "disagree": 5, "too_close_to_tell": 3}, "mean_difference": -0.262, "mean_absolute_difference_as_percent_of_the_mean_size": 22.4, "mean_absolute_difference_in_changes_between_members_as_percent_of_their_mean_size": 88.3}}}, {"quantity": "the film's energy over the compound's usual crystal, against free NH3 at 0 K, in meV per cation", "methods_and_checks": ["Single points, in VASP unless another code is named, on r²SCAN+rVV10 structures that the learned potential PET-MAD searched, at 0 K with static nuclei. One-shot HSE06 is HSE06's energy and levels on r²SCAN+rVV10's orbitals, without self-consistency. r²SCAN+rVV10's adsorption energies of water, with no vibrations, against 10 heats measured on oxides' powders: 39% off on average (our mark is 25%), and 10 are too large in size; the changes between them are 59% off (mark 50%), and 26 of 33 go the right way. This missed our marks. r²SCAN+rVV10's adsorption energies of water and ammonia, with no vibrations, against 6 from thermal desorption off single faces of TiO2 and MgO: 24% off on average (our mark is 25%), and 5 are too large in size; the changes between them are 40% off (mark 50%), and 6 of 6 go the right way. This met our marks. r²SCAN+rVV10's surface energies with water, against 7 measured on powders: 62% off on average (our mark is 25%), and 0 are too large in size; the changes between them are 92% off (mark 50%), and 13 of 17 go the right way. This missed our marks. A search with twice the effort, from another seed, found a lower form, by over 0.02 J/m², in 3 of 34 films with an ending or moved ions that keep their phase. The largest gain was 0.09 J/m², or 8% of their mean surface energy. The records give the forms so found, but a film with no such start may have missed as much."], "members": [{"member": "monoclinic (P2₁/c), (-101)", "r²SCAN+rVV10": 305.1, "r²SCAN": 265.9, "PBEsol": 237.3, "LDA": 246.1, "one-shot HSE06": 254.3, "HSE06": 252.3}, {"member": "monoclinic (P2₁/c), (011)", "r²SCAN+rVV10": 329.0, "r²SCAN": 280.6, "PBEsol": 258.1, "LDA": 277.7, "one-shot HSE06": 251.3}, {"member": "monoclinic (P2₁/c), (110)", "note": "The first empty level of the film lies so near the vacuum's that it may be a state of the vacuum.", "r²SCAN+rVV10": 339.9, "r²SCAN": 291.6, "PBEsol": 250.4, "LDA": 261.8, "one-shot HSE06": 269.2}, {"member": "polar orthorhombic (Pca2₁), (011)", "note": "A film that we count as having left this phase is 0.28 J/m² lower in r²SCAN+rVV10. Its faces have over 11 μC/cm² of uncancelled charge. Any faces with which it leaves its phase are passed over, so its faces needn't be those that it has at other thicknesses. The bare film that its change counts from is only metastable, 0.35 J/m² over one that has left the phase, in r²SCAN+rVV10.", "r²SCAN+rVV10": 456.7, "r²SCAN": 416.8, "PBEsol": 388.8, "LDA": 400.1, "one-shot HSE06": 399.0}, {"member": "polar orthorhombic (Pca2₁), (101)", "note": "A film that we count as having left this phase is 0.09 J/m² lower in r²SCAN+rVV10. Its faces have over 11 μC/cm² of uncancelled charge. The bare film that its change counts from is only metastable, 0.21 J/m² over one that has left the phase, in r²SCAN+rVV10.", "r²SCAN+rVV10": 453.3, "r²SCAN": 412.6, "PBEsol": 388.6, "LDA": 402.4, "one-shot HSE06": 390.4}, {"member": "polar orthorhombic (Pca2₁), (110)", "r²SCAN+rVV10": 399.0, "r²SCAN": 364.0, "PBEsol": 337.3, "LDA": 344.3, "one-shot HSE06": 345.4}, {"member": "tetragonal (P4₂/nmc), (100)", "note": "A film that we count as having left this phase is 0.09 J/m² lower in r²SCAN+rVV10. The bare film that its change counts from is only metastable, 0.30 J/m² over one that has left the phase, in r²SCAN+rVV10.", "r²SCAN+rVV10": 434.4, "r²SCAN": 400.1, "PBEsol": 365.7, "LDA": 363.5, "one-shot HSE06": 387.4}, {"member": "tetragonal (P4₂/nmc), (112)", "note": "A film that we count as having left this phase is 0.13 J/m² lower in r²SCAN+rVV10. Any faces with which it leaves its phase are passed over, so its faces needn't be those that it has at other thicknesses.", "r²SCAN+rVV10": 441.9, "r²SCAN": 401.0, "PBEsol": 373.1, "LDA": 390.4, "one-shot HSE06": 377.9}], "agreement": {"margin": 3.0, "all methods": {"on_each_member's_sign": {"agree": 8, "disagree": 0}, "on_each_pair's_order": {"agree": 23, "disagree": 2, "too_close_to_tell": 3}}, "r²SCAN against r²SCAN+rVV10": {"on_each_member's_sign": {"agree": 8, "disagree": 0}, "on_each_pair's_order": {"agree": 27, "disagree": 0, "too_close_to_tell": 1}, "mean_difference": -40.8, "mean_absolute_difference_as_percent_of_the_mean_size": 10.3, "mean_absolute_difference_in_changes_between_members_as_percent_of_their_mean_size": 8.5}, "PBEsol against r²SCAN+rVV10": {"on_each_member's_sign": {"agree": 8, "disagree": 0}, "on_each_pair's_order": {"agree": 26, "disagree": 1, "too_close_to_tell": 1}, "mean_difference": -70.0, "mean_absolute_difference_as_percent_of_the_mean_size": 17.7, "mean_absolute_difference_in_changes_between_members_as_percent_of_their_mean_size": 11.3}, "LDA against r²SCAN+rVV10": {"on_each_member's_sign": {"agree": 8, "disagree": 0}, "on_each_pair's_order": {"agree": 26, "disagree": 1, "too_close_to_tell": 1}, "mean_difference": -59.1, "mean_absolute_difference_as_percent_of_the_mean_size": 15.0, "mean_absolute_difference_in_changes_between_members_as_percent_of_their_mean_size": 15.5}, "one-shot HSE06 against r²SCAN+rVV10": {"on_each_member's_sign": {"agree": 8, "disagree": 0}, "on_each_pair's_order": {"agree": 25, "disagree": 1, "too_close_to_tell": 2}, "mean_difference": -60.6, "mean_absolute_difference_as_percent_of_the_mean_size": 15.3, "mean_absolute_difference_in_changes_between_members_as_percent_of_their_mean_size": 17.3}}}, {"quantity": "the film's gap, in eV", "methods_and_checks": ["Single points, in VASP unless another code is named, on r²SCAN+rVV10 structures that the learned potential PET-MAD searched, at 0 K with static nuclei. One-shot HSE06 is HSE06's energy and levels on r²SCAN+rVV10's orbitals, without self-consistency. The crystals' ionisation energies in HSE06, one-shot or self-consistent, against 9 from photoemission on oxides and GaN: 7% off on average (our mark is 10%), and 3 are too large in size; the changes between them are 71% off (mark 50%), and 24 of 27 go the right way. This missed our marks. A search with twice the effort, from another seed, found a lower form, by over 0.02 J/m², in 3 of 34 films with an ending or moved ions that keep their phase. The largest gain was 0.09 J/m², or 8% of their mean surface energy. The records give the forms so found, but a film with no such start may have missed as much. With hydrogen on the faces, the levels depend on which of several nearly tied arrangements is lowest. In 33 of our first 94 watered films with several forms, those within 0.1 eV of each other differed by over 0.5 eV in the vacuum's step, and by up to 1.9 eV, or 30% of an ionisation energy. One-shot gaps are wider than self-consistent ones by 10% in TiO2, 32% in CeO2, and within 5% of them in our other compounds that had both."], "members": [{"member": "monoclinic (P2₁/c), (-101)", "r²SCAN+rVV10": 4.27, "one-shot HSE06": 5.39, "HSE06": 5.24}, {"member": "monoclinic (P2₁/c), (011)", "r²SCAN+rVV10": 4.21, "one-shot HSE06": 5.36}, {"member": "monoclinic (P2₁/c), (110)", "note": "The first empty level of the film lies so near the vacuum's that it may be a state of the vacuum.", "r²SCAN+rVV10": 4.08, "one-shot HSE06": 4.87}, {"member": "polar orthorhombic (Pca2₁), (011)", "note": "A film that we count as having left this phase is 0.28 J/m² lower in r²SCAN+rVV10. Its faces have over 11 μC/cm² of uncancelled charge. Any faces with which it leaves its phase are passed over, so its faces needn't be those that it has at other thicknesses. The bare film that its change counts from is only metastable, 0.35 J/m² over one that has left the phase, in r²SCAN+rVV10.", "r²SCAN+rVV10": 1.99, "one-shot HSE06": 3.08}, {"member": "polar orthorhombic (Pca2₁), (101)", "note": "A film that we count as having left this phase is 0.09 J/m² lower in r²SCAN+rVV10. Its faces have over 11 μC/cm² of uncancelled charge. The bare film that its change counts from is only metastable, 0.21 J/m² over one that has left the phase, in r²SCAN+rVV10.", "r²SCAN+rVV10": 2.56, "one-shot HSE06": 3.65}, {"member": "polar orthorhombic (Pca2₁), (110)", "r²SCAN+rVV10": 4.38, "one-shot HSE06": 5.53}, {"member": "tetragonal (P4₂/nmc), (100)", "note": "A film that we count as having left this phase is 0.09 J/m² lower in r²SCAN+rVV10. The bare film that its change counts from is only metastable, 0.30 J/m² over one that has left the phase, in r²SCAN+rVV10.", "r²SCAN+rVV10": 4.05, "one-shot HSE06": 5.16}, {"member": "tetragonal (P4₂/nmc), (112)", "note": "A film that we count as having left this phase is 0.13 J/m² lower in r²SCAN+rVV10. Any faces with which it leaves its phase are passed over, so its faces needn't be those that it has at other thicknesses.", "r²SCAN+rVV10": 3.54, "one-shot HSE06": 4.68}], "agreement": {"margin": 0.05, "all methods": {"on_each_member's_sign": {"agree": 8, "disagree": 0}, "on_each_pair's_order": {"agree": 26, "disagree": 0, "too_close_to_tell": 2}}, "one-shot HSE06 against r²SCAN+rVV10": {"on_each_member's_sign": {"agree": 8, "disagree": 0}, "on_each_pair's_order": {"agree": 26, "disagree": 0, "too_close_to_tell": 2}, "mean_difference": 1.08, "mean_absolute_difference_as_percent_of_the_mean_size": 29.7, "mean_absolute_difference_in_changes_between_members_as_percent_of_their_mean_size": 10.9}}}, {"quantity": "the crystal's ionisation energy through the film's faces, as their mean, in eV", "methods_and_checks": ["Single points, in VASP unless another code is named, on r²SCAN+rVV10 structures that the learned potential PET-MAD searched, at 0 K with static nuclei. One-shot HSE06 is HSE06's energy and levels on r²SCAN+rVV10's orbitals, without self-consistency. The crystals' ionisation energies in HSE06, one-shot or self-consistent, against 9 from photoemission on oxides and GaN: 7% off on average (our mark is 10%), and 3 are too large in size; the changes between them are 71% off (mark 50%), and 24 of 27 go the right way. This missed our marks. A search with twice the effort, from another seed, found a lower form, by over 0.02 J/m², in 3 of 34 films with an ending or moved ions that keep their phase. The largest gain was 0.09 J/m², or 8% of their mean surface energy. The records give the forms so found, but a film with no such start may have missed as much. With hydrogen on the faces, the levels depend on which of several nearly tied arrangements is lowest. In 33 of our first 94 watered films with several forms, those within 0.1 eV of each other differed by over 0.5 eV in the vacuum's step, and by up to 1.9 eV, or 30% of an ionisation energy. One-shot gaps are wider than self-consistent ones by 10% in TiO2, 32% in CeO2, and within 5% of them in our other compounds that had both."], "members": [{"member": "monoclinic (P2₁/c), (-101)", "r²SCAN+rVV10": 5.62, "one-shot HSE06": 6.35, "HSE06": 6.29}, {"member": "monoclinic (P2₁/c), (011)", "r²SCAN+rVV10": 6.14, "one-shot HSE06": 6.87}, {"member": "monoclinic (P2₁/c), (110)", "note": "The first empty level of the film lies so near the vacuum's that it may be a state of the vacuum.", "r²SCAN+rVV10": 4.86, "one-shot HSE06": 5.59}, {"member": "polar orthorhombic (Pca2₁), (011)", "note": "A film that we count as having left this phase is 0.28 J/m² lower in r²SCAN+rVV10. Its faces have over 11 μC/cm² of uncancelled charge. Any faces with which it leaves its phase are passed over, so its faces needn't be those that it has at other thicknesses. The bare film that its change counts from is only metastable, 0.35 J/m² over one that has left the phase, in r²SCAN+rVV10."}, {"member": "polar orthorhombic (Pca2₁), (101)", "note": "A film that we count as having left this phase is 0.09 J/m² lower in r²SCAN+rVV10. Its faces have over 11 μC/cm² of uncancelled charge. The bare film that its change counts from is only metastable, 0.21 J/m² over one that has left the phase, in r²SCAN+rVV10."}, {"member": "polar orthorhombic (Pca2₁), (110)", "r²SCAN+rVV10": 6.2, "one-shot HSE06": 6.95}, {"member": "tetragonal (P4₂/nmc), (100)", "note": "A film that we count as having left this phase is 0.09 J/m² lower in r²SCAN+rVV10. The bare film that its change counts from is only metastable, 0.30 J/m² over one that has left the phase, in r²SCAN+rVV10.", "r²SCAN+rVV10": 6.34, "one-shot HSE06": 7.04}, {"member": "tetragonal (P4₂/nmc), (112)", "note": "A film that we count as having left this phase is 0.13 J/m² lower in r²SCAN+rVV10. Any faces with which it leaves its phase are passed over, so its faces needn't be those that it has at other thicknesses.", "r²SCAN+rVV10": 7.32, "one-shot HSE06": 8.02}], "agreement": {"margin": 0.05, "all methods": {"on_each_member's_sign": {"agree": 6, "disagree": 0}, "on_each_pair's_order": {"agree": 15, "disagree": 0}}, "one-shot HSE06 against r²SCAN+rVV10": {"on_each_member's_sign": {"agree": 6, "disagree": 0}, "on_each_pair's_order": {"agree": 15, "disagree": 0}, "mean_difference": 0.723, "mean_absolute_difference_as_percent_of_the_mean_size": 11.9, "mean_absolute_difference_in_changes_between_members_as_percent_of_their_mean_size": 2.3}}}, {"quantity": "the energy of the change from the bare film, against free NH3 at 0 K, in eV for each (NH3 taken up)", "methods_and_checks": ["Single points, in VASP unless another code is named, on r²SCAN+rVV10 structures that the learned potential PET-MAD searched, at 0 K with static nuclei. One-shot HSE06 is HSE06's energy and levels on r²SCAN+rVV10's orbitals, without self-consistency. r²SCAN+rVV10's adsorption energies of water, with no vibrations, against 10 heats measured on oxides' powders: 39% off on average (our mark is 25%), and 10 are too large in size; the changes between them are 59% off (mark 50%), and 26 of 33 go the right way. This missed our marks. r²SCAN+rVV10's adsorption energies of water and ammonia, with no vibrations, against 6 from thermal desorption off single faces of TiO2 and MgO: 24% off on average (our mark is 25%), and 5 are too large in size; the changes between them are 40% off (mark 50%), and 6 of 6 go the right way. This met our marks. r²SCAN+rVV10's surface energies with water, against 7 measured on powders: 62% off on average (our mark is 25%), and 0 are too large in size; the changes between them are 92% off (mark 50%), and 13 of 17 go the right way. This missed our marks. A search with twice the effort, from another seed, found a lower form, by over 0.02 J/m², in 3 of 34 films with an ending or moved ions that keep their phase. The largest gain was 0.09 J/m², or 8% of their mean surface energy. The records give the forms so found, but a film with no such start may have missed as much."], "members": [{"member": "monoclinic (P2₁/c), (-101)", "r²SCAN+rVV10": -1.334, "r²SCAN": -1.214, "PBEsol": -1.169, "LDA": -1.482, "one-shot HSE06": -1.058, "HSE06": -1.067}, {"member": "monoclinic (P2₁/c), (011)", "r²SCAN+rVV10": -1.798, "r²SCAN": -1.665, "PBEsol": -1.593, "LDA": -1.901, "one-shot HSE06": -1.619}, {"member": "monoclinic (P2₁/c), (110)", "note": "The first empty level of the film lies so near the vacuum's that it may be a state of the vacuum.", "r²SCAN+rVV10": -1.586, "r²SCAN": -1.426, "PBEsol": -1.456, "LDA": -1.816, "one-shot HSE06": -1.288}, {"member": "polar orthorhombic (Pca2₁), (011)", "note": "A film that we count as having left this phase is 0.28 J/m² lower in r²SCAN+rVV10. Its faces have over 11 μC/cm² of uncancelled charge. Any faces with which it leaves its phase are passed over, so its faces needn't be those that it has at other thicknesses. The bare film that its change counts from is only metastable, 0.35 J/m² over one that has left the phase, in r²SCAN+rVV10.", "r²SCAN+rVV10": -1.416, "r²SCAN": -1.26, "PBEsol": -1.196, "LDA": -1.539, "one-shot HSE06": -1.163}, {"member": "polar orthorhombic (Pca2₁), (101)", "note": "A film that we count as having left this phase is 0.09 J/m² lower in r²SCAN+rVV10. Its faces have over 11 μC/cm² of uncancelled charge. The bare film that its change counts from is only metastable, 0.21 J/m² over one that has left the phase, in r²SCAN+rVV10.", "r²SCAN+rVV10": -1.753, "r²SCAN": -1.618, "PBEsol": -1.541, "LDA": -1.85, "one-shot HSE06": -1.547}, {"member": "polar orthorhombic (Pca2₁), (110)", "r²SCAN+rVV10": -1.632, "r²SCAN": -1.488, "PBEsol": -1.404, "LDA": -1.696, "one-shot HSE06": -1.429}, {"member": "tetragonal (P4₂/nmc), (100)", "note": "A film that we count as having left this phase is 0.09 J/m² lower in r²SCAN+rVV10. The bare film that its change counts from is only metastable, 0.30 J/m² over one that has left the phase, in r²SCAN+rVV10.", "r²SCAN+rVV10": -1.683, "r²SCAN": -1.52, "PBEsol": -1.515, "LDA": -2.009, "one-shot HSE06": -1.479}], "agreement": {"margin": 0.03, "all methods": {"on_each_member's_sign": {"agree": 7, "disagree": 0}, "on_each_pair's_order": {"agree": 17, "disagree": 3, "too_close_to_tell": 1}}, "r²SCAN against r²SCAN+rVV10": {"on_each_member's_sign": {"agree": 7, "disagree": 0}, "on_each_pair's_order": {"agree": 21, "disagree": 0}, "mean_difference": 0.144, "mean_absolute_difference_as_percent_of_the_mean_size": 9.0, "mean_absolute_difference_in_changes_between_members_as_percent_of_their_mean_size": 9.4}, "PBEsol against r²SCAN+rVV10": {"on_each_member's_sign": {"agree": 7, "disagree": 0}, "on_each_pair's_order": {"agree": 18, "disagree": 1, "too_close_to_tell": 2}, "mean_difference": 0.19, "mean_absolute_difference_as_percent_of_the_mean_size": 11.9, "mean_absolute_difference_in_changes_between_members_as_percent_of_their_mean_size": 20.7}, "LDA against r²SCAN+rVV10": {"on_each_member's_sign": {"agree": 7, "disagree": 0}, "on_each_pair's_order": {"agree": 18, "disagree": 3}, "mean_difference": -0.156, "mean_absolute_difference_as_percent_of_the_mean_size": 9.7, "mean_absolute_difference_in_changes_between_members_as_percent_of_their_mean_size": 50.7}, "one-shot HSE06 against r²SCAN+rVV10": {"on_each_member's_sign": {"agree": 7, "disagree": 0}, "on_each_pair's_order": {"agree": 21, "disagree": 0}, "mean_difference": 0.231, "mean_absolute_difference_as_percent_of_the_mean_size": 14.5, "mean_absolute_difference_in_changes_between_members_as_percent_of_their_mean_size": 25.5}}}, {"quantity": "the mean surface stress, in N/m", "methods_and_checks": ["Single points, in VASP unless another code is named, on r²SCAN+rVV10 structures that the learned potential PET-MAD searched, at 0 K with static nuclei. One-shot HSE06 is HSE06's energy and levels on r²SCAN+rVV10's orbitals, without self-consistency. It hasn't been checked against measurements. A search with twice the effort, from another seed, found a lower form, by over 0.02 J/m², in 3 of 34 films with an ending or moved ions that keep their phase. The largest gain was 0.09 J/m², or 8% of their mean surface energy. The records give the forms so found, but a film with no such start may have missed as much."], "members": [{"member": "monoclinic (P2₁/c), (-101)", "r²SCAN+rVV10": 1.2}, {"member": "monoclinic (P2₁/c), (011)", "r²SCAN+rVV10": -0.42}, {"member": "monoclinic (P2₁/c), (110)", "note": "The first empty level of the film lies so near the vacuum's that it may be a state of the vacuum.", "r²SCAN+rVV10": -0.86}, {"member": "polar orthorhombic (Pca2₁), (011)", "note": "A film that we count as having left this phase is 0.28 J/m² lower in r²SCAN+rVV10. Its faces have over 11 μC/cm² of uncancelled charge. Any faces with which it leaves its phase are passed over, so its faces needn't be those that it has at other thicknesses. The bare film that its change counts from is only metastable, 0.35 J/m² over one that has left the phase, in r²SCAN+rVV10."}, {"member": "polar orthorhombic (Pca2₁), (101)", "note": "A film that we count as having left this phase is 0.09 J/m² lower in r²SCAN+rVV10. Its faces have over 11 μC/cm² of uncancelled charge. The bare film that its change counts from is only metastable, 0.21 J/m² over one that has left the phase, in r²SCAN+rVV10."}, {"member": "polar orthorhombic (Pca2₁), (110)", "r²SCAN+rVV10": -0.81}, {"member": "tetragonal (P4₂/nmc), (100)", "note": "A film that we count as having left this phase is 0.09 J/m² lower in r²SCAN+rVV10. The bare film that its change counts from is only metastable, 0.30 J/m² over one that has left the phase, in r²SCAN+rVV10.", "r²SCAN+rVV10": -0.07}, {"member": "tetragonal (P4₂/nmc), (112)", "note": "A film that we count as having left this phase is 0.13 J/m² lower in r²SCAN+rVV10. Any faces with which it leaves its phase are passed over, so its faces needn't be those that it has at other thicknesses.", "r²SCAN+rVV10": 0.42}]}, {"quantity": "the vacuum's level beside the polarisation's negative face, over that beside its positive one, in eV", "methods_and_checks": ["Single points, in VASP unless another code is named, on r²SCAN+rVV10 structures that the learned potential PET-MAD searched, at 0 K with static nuclei. One-shot HSE06 is HSE06's energy and levels on r²SCAN+rVV10's orbitals, without self-consistency. It hasn't been checked against measurements. A search with twice the effort, from another seed, found a lower form, by over 0.02 J/m², in 3 of 34 films with an ending or moved ions that keep their phase. The largest gain was 0.09 J/m², or 8% of their mean surface energy. The records give the forms so found, but a film with no such start may have missed as much. With hydrogen on the faces, the levels depend on which of several nearly tied arrangements is lowest. In 33 of our first 94 watered films with several forms, those within 0.1 eV of each other differed by over 0.5 eV in the vacuum's step, and by up to 1.9 eV, or 30% of an ionisation energy."], "members": [{"member": "polar orthorhombic (Pca2₁), (011)", "note": "A film that we count as having left this phase is 0.28 J/m² lower in r²SCAN+rVV10. Its faces have over 11 μC/cm² of uncancelled charge. Any faces with which it leaves its phase are passed over, so its faces needn't be those that it has at other thicknesses. The bare film that its change counts from is only metastable, 0.35 J/m² over one that has left the phase, in r²SCAN+rVV10.", "r²SCAN+rVV10": 2.07, "r²SCAN": 2.07, "PBEsol": 1.91, "LDA": 1.92}, {"member": "polar orthorhombic (Pca2₁), (101)", "note": "A film that we count as having left this phase is 0.09 J/m² lower in r²SCAN+rVV10. Its faces have over 11 μC/cm² of uncancelled charge. The bare film that its change counts from is only metastable, 0.21 J/m² over one that has left the phase, in r²SCAN+rVV10.", "r²SCAN+rVV10": 1.88, "r²SCAN": 1.89, "PBEsol": 1.7, "LDA": 1.69}], "agreement": {"margin": 0.05, "all methods": {"on_each_member's_sign": {"agree": 2, "disagree": 0}, "on_each_pair's_order": {"agree": 1, "disagree": 0}}, "r²SCAN against r²SCAN+rVV10": {"on_each_member's_sign": {"agree": 2, "disagree": 0}, "on_each_pair's_order": {"agree": 1, "disagree": 0}, "mean_difference": 0.005, "mean_absolute_difference_as_percent_of_the_mean_size": 0.3, "mean_absolute_difference_in_changes_between_members_as_percent_of_their_mean_size": 5.3}, "PBEsol against r²SCAN+rVV10": {"on_each_member's_sign": {"agree": 2, "disagree": 0}, "on_each_pair's_order": {"agree": 1, "disagree": 0}, "mean_difference": -0.17, "mean_absolute_difference_as_percent_of_the_mean_size": 8.6, "mean_absolute_difference_in_changes_between_members_as_percent_of_their_mean_size": 10.5}, "LDA against r²SCAN+rVV10": {"on_each_member's_sign": {"agree": 2, "disagree": 0}, "on_each_pair's_order": {"agree": 1, "disagree": 0}, "mean_difference": -0.17, "mean_absolute_difference_as_percent_of_the_mean_size": 8.6, "mean_absolute_difference_in_changes_between_members_as_percent_of_their_mean_size": 21.1}}}, {"quantity": "the polar shift in the film's middle, as a percentage of the crystal's", "methods_and_checks": ["Single points, in VASP unless another code is named, on r²SCAN+rVV10 structures that the learned potential PET-MAD searched, at 0 K with static nuclei. One-shot HSE06 is HSE06's energy and levels on r²SCAN+rVV10's orbitals, without self-consistency. It hasn't been checked against measurements. A search with twice the effort, from another seed, found a lower form, by over 0.02 J/m², in 3 of 34 films with an ending or moved ions that keep their phase. The largest gain was 0.09 J/m², or 8% of their mean surface energy. The records give the forms so found, but a film with no such start may have missed as much. With hydrogen on the faces, the levels depend on which of several nearly tied arrangements is lowest. In 33 of our first 94 watered films with several forms, those within 0.1 eV of each other differed by over 0.5 eV in the vacuum's step, and by up to 1.9 eV, or 30% of an ionisation energy."], "members": [{"member": "polar orthorhombic (Pca2₁), (011)", "note": "A film that we count as having left this phase is 0.28 J/m² lower in r²SCAN+rVV10. Its faces have over 11 μC/cm² of uncancelled charge. Any faces with which it leaves its phase are passed over, so its faces needn't be those that it has at other thicknesses. The bare film that its change counts from is only metastable, 0.35 J/m² over one that has left the phase, in r²SCAN+rVV10.", "r²SCAN+rVV10": 62.0}, {"member": "polar orthorhombic (Pca2₁), (101)", "note": "A film that we count as having left this phase is 0.09 J/m² lower in r²SCAN+rVV10. Its faces have over 11 μC/cm² of uncancelled charge. The bare film that its change counts from is only metastable, 0.21 J/m² over one that has left the phase, in r²SCAN+rVV10.", "r²SCAN+rVV10": 51.0}, {"member": "polar orthorhombic (Pca2₁), (110)", "r²SCAN+rVV10": 96.0}]}]}